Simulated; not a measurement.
{"formula": "C7H7NO6Sr", "space_group": "P-1", "property": "point defect", "of": {"defect": "Sr vacancy"}, "method": {"name": "r²SCAN+rVV10 supercell at one k-point, searched from several starting structures in PBEsol, corrected for its size, and set against HSE06's band edges", "program": "VASP 6.6.1, with our DFT code for the band edges and the permittivity, and pydefect 0.10.1 for the correction"}, "notes": ["Charges from +2 to −2 were calculated, in a supercell of 88 atoms whose images lie 9.2 Å apart. There, at one mean-value k-point, away from Γ, VASP relaxed 13 defect structures with PBEsol, and then, with r²SCAN+rVV10, the best at each charge that the defect held. A relaxation stops, often at its first step in the second functional, once it is predicted to gain under 4 meV more in the first or 8 meV in the second, and that gain is counted. One that runs out of steps may have up to 50 meV left. The size correction (after Kumagai and Oba) uses a static permittivity of 3.7 to 5.4 by axis.", "Only the nearest neighbours are listed, so longer bonds may be left out.", "The remaining notes are on the crystal's structure and ground state.", "The gap in r²SCAN+rVV10 is typically 20 to 30% too narrow, by our tests."], "caution": "Some of these results are doubtful; see the notes after them.", "structure": {"cell": {"a": 7.656, "b": 7.966, "c": 8.036, "alpha": 88.43, "beta": 71.37, "gamma": 72.68}, "sites": [["Sr", "2i", 0.1929, 0.151, 0.369], ["C", "2i", 0.1304, 0.872, 0.1738], ["C", "2i", 0.1762, 0.6948, 0.0844], ["C", "2i", 0.1825, 0.6757, 0.9114], ["C", "2i", 0.2108, 0.4854, 0.6554], ["C", "2i", 0.211, 0.5436, 0.1752], ["C", "2i", 0.2239, 0.5077, 0.8353], ["C", "2i", 0.2608, 0.3639, 0.9358], ["O", "2i", 0.0275, 0.9023, 0.3335], ["O", "2i", 0.1325, 0.6229, 0.5915], ["O", "2i", 0.201, 0.9846, 0.0864], ["O", "2i", 0.2743, 0.3331, 0.5788], ["O", "2i", 0.3518, 0.8509, 0.4703], ["O", "2i", 0.4445, 0.9351, 0.7574], ["N", "2i", 0.2533, 0.3809, 0.1033], ["H", "2i", 0.1478, 0.7902, 0.8385], ["H", "2i", 0.2021, 0.5553, 0.3124], ["H", "2i", 0.2924, 0.2313, 0.8803], ["H", "2i", 0.2794, 0.7664, 0.5071], ["H", "2i", 0.3558, 0.9411, 0.8785], ["H", "2i", 0.3782, 0.9192, 0.6766], ["H", "2i", 0.4899, 0.7836, 0.4284]], "relaxed_in": "r²SCAN+rVV10", "starting_structure": "a measured one from the Crystallography Open Database"}, "values": {"stable_charges": null, "transition_levels": null, "formation_energy_with_fermi_level_at_valence_band_top_eV": null, "formation_energy_with_fermi_level_in_mid_gap_eV": null}, "ground_state": {"method": "r²SCAN+rVV10", "program": "our DFT code", "energy_above_hull_meV_per_atom": 145, "magnetic_order": "none"}, "notes_on_the_results": {"notes": ["The band edges are HSE06's, by our DFT code, 4.8 eV apart. Aligned by the mean electrostatic potential, HSE06's valence-band top lies 0.67 eV below r²SCAN+rVV10's, and its conduction-band bottom 0.45 eV above r²SCAN+rVV10's, whose gap is 3.65 eV with the supercell's settings. Unless it is said below, a deep level stays put while those edges move, so its depth changes by that edge's shift.", "The defect's levels aren't settled, since at a charge of +2 and −2 a run didn't finish or didn't settle.", "The study goes on without counting those runs of the defect, so none of the numbers below is settled. That leaves no calculated state at a charge of +2, though one there may be stable. It may lie far lower, so any formation energy below may be far too high, and any charge beyond those that were calculated is a guess. The perfect crystal itself may gain by the distortion that one of the defect's states sets off. As the Fermi level rises through the gap, the defect's charge goes from 0 to −1. (0/−1) lies 4.44 eV above the valence-band top and 0.32 eV below the conduction-band bottom. At a charge of −1 the electron has a wide orbital made of the band's own states, so that electron's energy is counted from the conduction-band bottom, and moves with it from r²SCAN to HSE06.", "At a charge of 0, one H atom nearby moves 2.6 Å, and then has 2 O at 1.17 to 1.30 Å, while one other H atom moves 1.5 Å towards the site, and 4 atoms have between them formed 1 H–O bond of 1.00 Å and 1 N–O bond of 1.36 Å. At a charge of −1, with one unpaired electron and 56% of the atoms' spin on four C, one H atom nearby moves 2.7 Å, and then has 1 O at 0.98 Å, while one other H atom moves 1.4 Å towards the site, and 6 atoms have between them formed 2 H–O bonds of 0.98 to 1.09 Å and 1 N–O bond of 1.33 Å.", "Formation energy, not settled: 3.94 eV with the Fermi level in mid-gap (3.94 eV at the valence-band top and 3.62 eV at the conduction-band bottom), with a chemical potential, counted from the element at 0 K, of −5.39 eV for Sr, in equilibrium with elemental C, solid H₂O from the Materials Project, solid SrCO₃ from the Materials Project, solid (NH₄)₂CO₃·H₂O from OQMD and solid (NH₄)₄(CO₃)(HCO₃)₂·H₂O from the Materials Project. By these energies the crystal can't form from H₂, N₂ and O₂ at 1000 K and 1 bar (−0.71 eV for H, −1.03 eV for N and −1.10 eV for O), so, of the growths that its competing phases allow, the one that needs the least of those gases is taken, whether or not it is the best. Under the conditions that favour it least, it costs 0.45 eV more. These energies put the crystal 145 meV per atom above its competing phases of other formulas, so it is taken as level with them, which narrows the chemical potentials' range or fixes them.", "At a charge of −1 the defect can capture a hole from the valence-band top, which frees 4.44 eV. Its luminescence isn't settled, since its levels aren't, so these numbers are only for information. The atoms then move, by 6.9 amu^½ Å in mass-weighted distance, and give 0.36 eV to phonons, so the emission peaks at 4.09 eV. Of that relaxation, 0.20 eV is the correction for the cell's size, mostly for the ions' polarisation beyond it. The motion and its forces are only those within the cell. By the forces that set off that motion, the phonons' mean energy is 193 meV, and so the Huang–Rhys factor is 1.9. That makes the band 0.62 eV wide at half its height in the cold, and 0.62 eV at 300 K. The two states' parabolas cross 11.7 eV up, which is the classical barrier to capture without light. Any error in HSE06's gap passes into these energies.", "At a charge of +2 and −2 at least one starting structure didn't settle, or rearranged the whole cell, and is left out."], "on_the_method": {"known_error": "This sort of defect wasn't checked systematically, but donors' levels deeper than 0.1 eV were 0.4 eV from measured ones on average, and anion vacancies' 0.6 eV; formation energies were 0.5 eV off for Schottky and Frenkel pairs, nearly all in halides, and a like calculation of neutral oxygen vacancies was 0.8 eV off."}}, "run_times": {"this_property": ["Our DFT code, r²SCAN single point, 2 runs (44 atoms): 8 s (3×3×3 k-mesh) and 19 s (96 k-points) on 16 vCPUs (AMD EPYC).", "Our DFT code, r²SCAN single point with band energies, 3 runs (44 atoms, 3×3×3 k-mesh): from 11 s (bands at 15 k-points) to 22 s (bands at 124 k-points) on 16 vCPUs (AMD EPYC), summing to 50 s.", "Our DFT code, HSE06 single point with band energies (44 atoms, 12 k-points, bands at 5 k-points): 4.3 min on 16 vCPUs (Intel Xeon).", "Our DFT code, r²SCAN single point with band energies (44 atoms, 48 k-points, bands at 4 k-points): 18 s on 16 vCPUs (Intel Xeon).", "Our DFT code, r²SCAN DFPT Γ-point phonons, permittivity and Born charges with their ground state (44 atoms, 3×3×3 k-mesh, further k-points of its own for the field's response): 2.6 min on 16 vCPUs (Intel Xeon).", "pydefect, finite-size charge corrections, 15 runs: 2 to 3 s each on 4 vCPUs (AMD EPYC), summing to 36 s.", "Its runs, timed or not, include those on the perfect crystal, and any on an element, but not those behind its hull of competing phases."]}}